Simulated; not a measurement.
{"formula": "Mn2WSi", "space_group": "P4/mmm", "property": "Bader charges", "method": {"name": "r²SCAN, with Bader's analysis of the density", "program": "our DFT code", "known_error": "In our tests on over 100 crystals, our DFT code's and VASP's mean charges of an element differed by 0.01 e in the median, and by about 0.3 e at most, in perchlorates, where our DFT code's match a calculation with all the electrons."}, "notes": ["A Bader charge is not an oxidation state: in a salt it's usually smaller, and in an alloy it also counts how the atoms share the space.", "Our own script averages the atoms' charges, and gives any maximum of the density on a bond between two like atoms of a non-metal or metalloid to those atoms.", "Electrons between the atoms, as in an electride, count as an atom's unless the density has a maximum there.", "The values leave out spin–orbit coupling."], "values": {"mean_charges_e": {"Mn": -0.11, "W": 0.3, "Si": -0.08}, "mean_basin_volumes_Å3": {"Mn": 10.8, "W": 14.1, "Si": 12.3}}, "structure": {"cell": {"a": 2.921, "c": 5.616}, "sites": [["Mn", "2g", 0, 0, 0.2593], ["W", "1c", 0.5, 0.5, 0], ["Si", "1d", 0.5, 0.5, 0.5]], "relaxed_in": "r²SCAN", "starting_structure": "a calculated one from the Open Quantum Materials Database"}, "ground_state": {"method": "r²SCAN", "program": "our DFT code", "energy_above_hull_meV_per_atom": 219, "magnetic_order": "none"}, "notes_on_the_results": {"notes": ["The remaining notes are on the crystal's structure and ground state.", "Another structure of this formula, one built by analogy with a form of WTc₂Si, in space group Fm-3m, lies 92 meV per atom below the crystal."]}, "run_times": {"this_property": ["Our DFT code, r²SCAN single point with Bader charges (4 atoms, 4,096 k-points): 39 s on 4 vCPUs (Intel Xeon)."]}}